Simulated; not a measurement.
{"formula": "CuCo3Sn2S8", "space_group": "Imm2", "property": "lattice thermal conductivity", "of": {"temperature_K": 600}, "method": {"name": "the phonons' Boltzmann equation with three-phonon, four-phonon and isotope scattering but none by electrons or spins, and wave-like tunnelling between branches, on forces from r²SCAN", "program": "The DFT code, phono3py 4.13 and FourPhonon 1.3, with our own scripts for the force constants", "known_error": "In our test on six metals, against the lattice's part in published calculations that have the electrons' scattering, three came within 15% and three were about 2 to 4 times too high, and four carbides and nitrides that we checked for their high values were 4 to 9 times too high."}, "notes": ["The crystal is taken as perfectly ordered, and any mixing of its elements on one kind of site, as in a solid solution, would usually lower the conductivity, and greatly if their masses differ widely.", "The conductivity is a mean over directions, for the perfect lattice as it is at 0 K, whether or not that survives to this temperature.", "The force constants were fitted to the forces in 98 randomly displaced supercells, without the long-range forces of Born charges, which need a gap.", "The forces are those of the ferromagnetic state that was calculated, at 0 K. Heat that the spins carry is left out, and so is their scattering of phonons. That scattering would lower the lattice's part, above all where the spins are disordered.", "In r²SCAN the crystal has no gap, or one of under 0.1 eV. Heat that electrons carry, which is most of a good metal's, is left out, and so is their scattering of phonons. In our test, InAs, InSb and black phosphorus, whose calculated gaps are under 0.1 eV, came within 13% of their measured conductivities. Cu, TiC and θ-TaN came within 15% of the lattice's part in published calculations that have that scattering, but W was 4 times as high. Al was about 2 to 3.5 times as high as published even without it. TiN, HfN, TaC and NbC, which were checked for their high values, were 4 to 9 times as high as published lattice parts.", "The strongest bonds set the cubic forces' share, which says little of a loosely held atom.", "The carriers' medians are weighted by the heat that each mode carries, and that of the free path needn't be the product of the other two. These medians follow whichever modes still carry the heat, so more scattering can raise them.", "Branches are counted from the lowest at each wavevector.", "The phonons' mesh has 630 wavevectors, and a listed mode's share of the heat is that of all its equivalent wavevectors together. The modes nearest Γ also stand for the longer waves that the mesh misses, so their shares, and those of the lowest frequencies, depend on the mesh.", "Tunnelling between branches is in the conductivity, and is left out of the shares of the heat and of the medians.", "The heat capacity and the diffusivity too are the vibrations' alone.", "The supercells' electrons are smeared by 0.2 eV, which weakens any anomaly that comes from the Fermi surface.", "Wavevectors q are in the reciprocal axes of the conventional cell.", "The values leave out spin–orbit coupling.", "The remaining notes are on the crystal's structure and ground state.", "r²SCAN can give a metal moments that are too large, or that the real one lacks, and can choose the wrong order."], "caution": "The crystal's structure or ground state is in some doubt; see the notes after the results.", "structure": {"cell": {"a": 6.995, "b": 7.194, "c": 9.905}, "sites": [["Cu", "2a", 0, 0, 0], ["Co", "2b", 0, 0.5, 0.2699], ["Co", "4c", 0.2516, 0, 0.3838], ["Sn", "4d", 0, 0.2505, 0.6343], ["S", "4c", 0.2461, 0, 0.1515], ["S", "4c", 0.2556, 0, 0.6165], ["S", "4d", 0, 0.2155, 0.3788], ["S", "4d", 0, 0.2817, 0.8869]], "relaxed_in": "r²SCAN", "starting_structure": "a calculated one from the Materials Project"}, "values": {"conductivity_W_per_m_K": 3.4, "conductivity_by_axis_W_per_m_K": {"a": 3.3, "b": 3.4, "c": 3.5}, "isotopically_pure_conductivity_W_per_m_K": 3.4, "conductivity_in_100_nm_grains_W_per_m_K": 2.1, "conductivity_by_axis_within_one_100_nm_grain_W_per_m_K": {"a": 2.1, "b": 2.2, "c": 2.0}, "frequency_below_which_heat_is_carried_in_100_nm_grains_cm-1": {"50%": 57, "90%": 148}, "percent_of_heat_by_the_lowest_three_branches_in_100_nm_grains": 80, "lattice_thermal_diffusivity_mm2_per_s": 1.5, "isochoric_heat_capacity_MJ_per_m3_K": 2.26, "heat_carriers": {"median_free_path_nm": 52, "median_speed_km_per_s": 3.0, "median_lifetime_ps": 16, "percent_of_heat_capacity_that_carries_half_the_heat": 0.35}, "frequency_below_which_heat_is_carried_cm-1": {"50%": 46, "90%": 105}, "percent_of_heat_by_frequency_cm-1": {"0 to 20": 6, "20 to 40": 36, "40 to 60": 31, "60 to 80": 15, "80 to 100": 3, "100 to 120": 2, "120 to 140": 2, "140 to 160": 1, "160 to 180": 1, "over 180": 5}, "percent_of_heat_by_branch": {"1": 27, "2": 39, "3": 22, "4": 1, "5": 1, "6": 1, "7 to 42": 9}, "modes_that_carry_the_most_heat": [{"branch": 2, "at": "q = (1/9, 0, 0)", "equivalent_wavevectors": 2, "frequency_cm-1": 18, "speed_km_per_s": 3.4, "lifetime_ps": 120, "percent_of_heat": 3.6}, {"branch": 1, "at": "q = (0, 0, 1/5)", "equivalent_wavevectors": 2, "frequency_cm-1": 23, "speed_km_per_s": 3.2, "lifetime_ps": 94, "percent_of_heat": 3.4}, {"branch": 2, "at": "q = (0, 1/7, 0)", "equivalent_wavevectors": 2, "frequency_cm-1": 22, "speed_km_per_s": 3.4, "lifetime_ps": 88, "percent_of_heat": 3.4}, {"branch": 2, "at": "q = (0, 0, 1/5)", "equivalent_wavevectors": 2, "frequency_cm-1": 23, "speed_km_per_s": 3.4, "lifetime_ps": 84, "percent_of_heat": 3.3}, {"branch": 3, "at": "q = (1/9, 0, 1/5)", "equivalent_wavevectors": 4, "frequency_cm-1": 48, "speed_km_per_s": 5.4, "lifetime_ps": 21, "percent_of_heat": 3.3}, {"branch": 3, "at": "q = (0, 0, 1/5)", "equivalent_wavevectors": 2, "frequency_cm-1": 36, "speed_km_per_s": 5.3, "lifetime_ps": 33, "percent_of_heat": 3.2}, {"branch": 2, "at": "q = (1/9, 1/7, 1/5)", "equivalent_wavevectors": 8, "frequency_cm-1": 36, "speed_km_per_s": 3.2, "lifetime_ps": 27, "percent_of_heat": 2.8}, {"branch": 2, "at": "q = (1/9, 1/7, 0)", "equivalent_wavevectors": 4, "frequency_cm-1": 29, "speed_km_per_s": 3.2, "lifetime_ps": 47, "percent_of_heat": 2.5}], "heat_capacity_weighted_anharmonic_linewidth_percent_of_frequency": 3.2, "cubic_forces_at_classical_thermal_displacements_percent_of_harmonic": 24, "four_phonon_percent_of_heat_carrying_phonons_scattering": 8, "tunnelling_percent_of_conductivity": 8}, "ground_state": {"method": "r²SCAN", "program": "dft", "energy_above_hull_meV_per_atom": 38, "magnetic_order": "ferromagnetic", "kind_of_order_is_decided_in_this_method": false}, "notes_on_the_results": {"notes": ["The conductivity would be 9% higher without four-phonon scattering, and unchanged in the relaxation-time approximation.", "Our own correction for the longest sound waves, which phono3py's mesh samples poorly, gives 17% of the conductivity.", "The grains' walls are taken to scatter every phonon. The conductivity in grains includes 0.26 W/(m K) of tunnelling, which was calculated again with the walls' scattering added to the modes' widths. The values by axis within one grain include tunnelling.", "Tunnelling isn't calculated again for the mean values without four-phonon scattering and with one isotope of each element, but is held at 0.26 W/(m K).", "By the fitted force constants, the lowest optical mode at Γ is 79 cm⁻¹, moving the atoms mostly along a, with 82% of its kinetic energy on Sn and 15% on S; and the lowest mode of the waves that double the cell, at q = (1/2, 0, 1/2), is 57 cm⁻¹, moving the atoms mostly along b, with 64% of its kinetic energy on Sn and 24% on S. A mode can be low because its atoms are heavy, so these shares needn't show which atom is held most loosely.", "A separate calculation of its harmonic spectrum, by frozen waves, found no imaginary mode at its own wavevectors.", "The remaining notes are on the crystal's structure and ground state.", "The magnetic order is undecided, since the lowest states are too close to rank with confidence.", "The ground state's bands, in r²SCAN, touch or overlap only slightly, and that functional can close a real gap."]}, "run_times": {"this_property": ["Drawing of randomly displaced supercells: 2 s on 4 vCPUs (AMD EPYC).", "r²SCAN single point, 104 runs (spin-polarised): from 24 s (42 atoms, 24 k-points) to 9.5 min (70 atoms, 50 k-points) on 16 vCPUs, summing to 4.2 h.", "phono3py and FourPhonon, phonon Boltzmann transport with three-phonon scattering and randomly sampled four-phonon processes, after a fit of force constants to given forces (14 atoms, 630 three-phonon q-points): 4.4 min on 16 vCPUs (AMD EPYC).", "Together these used 68 vCPU-hours."]}}